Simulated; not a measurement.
{"formula": "BaCa2F6", "space_group": "C2/m", "property": "band gap", "method": {"name": "HSE06, without phonons or spin–orbit coupling, but for the values that name the coupling", "program": "dft"}, "structure": {"cell": {"a": 11.56, "b": 4.328, "c": 7.961, "beta": 119.57}, "sites": [["Ba", "2a", 0, 0, 0], ["Ca", "4i", 0.1757, 0, 0.6037], ["F", "4i", 0.0165, 0, 0.6836], ["F", "4i", 0.2668, 0, 0.3993], ["F", "4i", 0.3519, 0, 0.8931]], "relaxed_in": "r²SCAN", "starting_structure": "a calculated one from the Alexandria database"}, "values": {"band_gap_eV": 8.33, "gap_type": "direct", "valence_top_at": "Γ", "conduction_bottom_at": "Γ", "least_direct_gap_eV": 8.33, "band_gap_with_spin_orbit_eV": 8.31}, "ground_state": {"method": "r²SCAN", "program": "dft", "energy_above_hull_meV_per_atom": 98, "band_gap_eV": 7.05, "magnetic_order": "none"}, "notes_on_the_results": {"notes": ["The gap with spin–orbit coupling is HSE06's, less the 0.02 eV that the coupling takes from the gap in r²SCAN on this structure."], "on_the_method": {"known_error": "In our tests on 19 halides to which it gave over 6 eV, HSE06 was 2 eV narrower than the measured gap on average."}}, "run_times": {"this_property": ["HSE06 single point with band energies (9 atoms, 36 k-points, bands at 3 k-points): 17 s on 16 vCPUs (AMD EPYC).", "r²SCAN+SOC single point with band energies (9 atoms, 60 k-points, with a search for the band edges over many further k-points): 13 s on 16 vCPUs (AMD EPYC).", "Together these used 8.0 vCPU-minutes.", "Of these, the runs added for a study of the band edges with spin–orbit coupling (methods run: r²SCAN+SOC) used 3.5 vCPU-minutes.", "A calculation may also rest on runs that weren't added for it."]}}